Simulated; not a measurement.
{"material": "amorphous Sr₀.₈Hf₀.₂O₁.₂ on GaN", "family": "amorphous insulators on GaN and silicon carbide", "design": {"channel": "GaN", "host": "Sr", "guest": "Hf", "share": 0.2, "nitrogen": 0}, "what": "one periodic stack of amorphous Sr₀.₈Hf₀.₂O₁.₂ and GaN(0001), with two interfaces", "formula": "Ga120Hf10Sr40H18N120O69", "method": "Quenched from the melt with the learned potential PET-MAD, and partly relaxed in r²SCAN with the channel's inner planes held. The barriers use this stack's line-up, HSE06 edges for the channel, and dielectric-dependent PBE0 edges for the vibrating glass. The channel is two mirrored halves, whose backs are capped with hydrogen and face each other across a gap.", "check_against_measurements": {"summary": "Barriers for holes were compared with 18 photoemission values from three groups, mostly of simple oxides on GaN. A change of insulator within one group's values was 0.63 eV off, against 1.03 eV for predicting no change, but among the metal oxides alone it was hardly better than predicting no change. Barriers for electrons failed the same check (1.6 eV off, no better than no change), and oxynitrides, the interface's own dipole and the other properties are unchecked.", "properties": {"barrier for holes": {"bar": "missed, with an error in a change of 0.63 eV, where 0.5 was allowed and predicting no change gives 1.03", "least_change_taken_as_resolved": "0.65 eV"}}, "failed": {"barrier for electrons": "an error in a change of 1.63 eV, against a bar of 0.50 and 1.60 for predicting no change"}}, "known_limit": "Against 12 measured cases on GaN and SiC, ten of this method's conduction edges were within about 0.8 eV, as often high as low. MgO's was about 3 eV too low, and that of an oxide of Al and Ti 1.5 eV too high. So a change in the barrier for electrons between insulators was no better than predicting none.", "caveats": ["By our own rule, a cell is partly crystallised if its cations' strongest Bragg peak is over half a perfect crystal's. Glassy ones have 0.15 to 0.4 of it, and some lie between.", "The hybrid's gaps of these glasses can miss those of real films by about 2 eV either way. Silica's is 9.9 eV against a measured 8.9 (Afanas'ev and Stesmans, 2000), and MgO's barriers on GaN are 2.3 eV for holes and 0.1 for electrons, against a measured 1.2 and 2.8 (Supardan and colleagues, 2019)."], "quench_ps": 13.8, "partly_crystallised": false, "strongest_bragg_peak_of_the_cations": 0.285, "barriers_ev": {"electrons": 1.595, "holes": 0.069}, "r2scan_gap_at_one_k_point_ev": 1.613, "largest_force_left_ev_angstrom": 0.162, "structure_from_learned_potential": {"lattice_angstrom": [[9.567, 5.524, 0.0], [-9.567, 5.524, 0.0], [0.0, 0.0, 51.569]], "sites_fractional": [["Ga", 0.9996, 0.4984, 0.5314], ["Ga", 0.1651, 0.8308, 0.5461], ["Ga", 0.0033, 0.0003, 0.5476], ["Ga", 0.1666, 0.3306, 0.5465], ["Ga", 0.3292, 0.6557, 0.5452], ["Ga", 0.3484, 0.17, 0.5467], ["Ga", 0.5049, 0.5028, 0.5468], ["Ga", 0.6695, 0.8502, 0.5469], ["Ga", 0.4925, 0.9928, 0.536], ["Ga", 0.6845, 0.3285, 0.5429], ["Ga", 0.8308, 0.6615, 0.5466], ["Ga", 0.8288, 0.1822, 0.5424], ["N", 0.1688, 0.6667, 0.5307], ["N", 0.3276, 0.9964, 0.5313], ["N", 0.1745, 0.1658, 0.5341], ["N", 0.3343, 0.4934, 0.5322], ["N", 0.4944, 0.8259, 0.5317], ["N", 0.5154, 0.3384, 0.5332], ["N", 0.6698, 0.6772, 0.5341], ["N", 0.8398, 0.0134, 0.5335], ["N", 0.6575, 0.1567, 0.5282], ["N", 0.8332, 0.5012, 0.5293], ["N", 0.9976, 0.8311, 0.5333], ["N", 0.0037, 0.3323, 0.5296], ["Ga", 0.1716, 0.6715, 0.4926], ["Ga", 0.3302, 0.0003, 0.4931], ["Ga", 0.1675, 0.166, 0.4954], ["Ga", 0.3335, 0.4982, 0.4945], ["Ga", 0.5002, 0.83, 0.4932], ["Ga", 0.5011, 0.3343, 0.4948], ["Ga", 0.6667, 0.6679, 0.4954], ["Ga", 0.8347, 0.0008, 0.4949], ["Ga", 0.6668, 0.1669, 0.4912], ["Ga", 0.8295, 0.501, 0.4918], ["Ga", 0.9991, 0.8331, 0.4951], ["Ga", 0.0014, 0.3294, 0.4919], ["N", 0.0, 0.5, 0.4813], ["N", 0.1667, 0.8333, 0.4813], ["N", 0.0, 0.0, 0.4813], ["N", 0.1667, 0.3333, 0.4813], ["N", 0.3333, 0.6667, 0.4813], ["N", 0.3333, 0.1667, 0.4813], ["N", 0.5, 0.5, 0.4813], ["N", 0.6667, 0.8333, 0.4813], ["N", 0.5, 0.0, 0.4813], ["N", 0.6667, 0.3333, 0.4813], ["N", 0.8333, 0.6667, 0.4813], ["N", 0.8333, 0.1667, 0.4813], ["Ga", 0.0, 0.5, 0.4434], ["Ga", 0.1667, 0.8333, 0.4434], ["Ga", 0.0, 0.0, 0.4434], ["Ga", 0.1667, 0.3333, 0.4434], ["Ga", 0.3333, 0.6667, 0.4434], ["Ga", 0.3333, 0.1667, 0.4434], ["Ga", 0.5, 0.5, 0.4434], ["Ga", 0.6667, 0.8333, 0.4434], ["Ga", 0.5, 0.0, 0.4434], ["Ga", 0.6667, 0.3333, 0.4434], ["Ga", 0.8333, 0.6667, 0.4434], ["Ga", 0.8333, 0.1667, 0.4434], ["N", 0.1667, 0.6667, 0.4309], ["N", 0.3333, 1.0, 0.4309], ["N", 0.1667, 0.1667, 0.4309], ["N", 0.3333, 0.5, 0.4309], ["N", 0.5, 0.8333, 0.4309], ["N", 0.5, 0.3333, 0.4309], ["N", 0.6667, 0.6667, 0.4309], ["N", 0.8333, 1.0, 0.4309], ["N", 0.6667, 0.1667, 0.4309], ["N", 0.8333, 0.5, 0.4309], ["N", 0.0, 0.8333, 0.4309], ["N", 1.0, 0.3333, 0.4309], ["Ga", 0.1667, 0.6667, 0.393], ["Ga", 0.3333, 1.0, 0.393], ["Ga", 0.1667, 0.1667, 0.393], ["Ga", 0.3333, 0.5, 0.393], ["Ga", 0.5, 0.8333, 0.393], ["Ga", 0.5, 0.3333, 0.393], ["Ga", 0.6667, 0.6667, 0.393], ["Ga", 0.8333, 1.0, 0.393], ["Ga", 0.6667, 0.1667, 0.393], ["Ga", 0.8333, 0.5, 0.393], ["Ga", 0.0, 0.8333, 0.393], ["Ga", 1.0, 0.3333, 0.393], ["N", 0.0, 0.5, 0.3806], ["N", 0.1667, 0.8333, 0.3806], ["N", 0.0, 0.0, 0.3806], ["N", 0.1667, 0.3333, 0.3806], ["N", 0.3333, 0.6667, 0.3806], ["N", 0.3333, 0.1667, 0.3806], ["N", 0.5, 0.5, 0.3806], ["N", 0.6667, 0.8333, 0.3806], ["N", 0.5, 0.0, 0.3806], ["N", 0.6667, 0.3333, 0.3806], ["N", 0.8333, 0.6667, 0.3806], ["N", 0.8333, 0.1667, 0.3806], ["Ga", 0.0, 0.5, 0.3426], ["Ga", 0.1667, 0.8333, 0.3426], ["Ga", 0.0, 0.0, 0.3426], ["Ga", 0.1667, 0.3333, 0.3426], ["Ga", 0.3333, 0.6667, 0.3426], ["Ga", 0.3333, 0.1667, 0.3426], ["Ga", 0.5, 0.5, 0.3426], ["Ga", 0.6667, 0.8333, 0.3426], ["Ga", 0.5, 0.0, 0.3426], ["Ga", 0.6667, 0.3333, 0.3426], ["Ga", 0.8333, 0.6667, 0.3426], ["Ga", 0.8333, 0.1667, 0.3426], ["N", 0.1667, 0.6667, 0.3302], ["N", 0.3333, 1.0, 0.3302], ["N", 0.1667, 0.1667, 0.3302], ["N", 0.3333, 0.5, 0.3302], ["N", 0.5, 0.8333, 0.3302], ["N", 0.5, 0.3333, 0.3302], ["N", 0.6667, 0.6667, 0.3302], ["N", 0.8333, 1.0, 0.3302], ["N", 0.6667, 0.1667, 0.3302], ["N", 0.8333, 0.5, 0.3302], ["N", 0.0, 0.8333, 0.3302], ["N", 1.0, 0.3333, 0.3302], ["H", 0.3333, 1.0, 0.3104], ["H", 0.1667, 0.1667, 0.3104], ["H", 0.3333, 0.5, 0.3104], ["H", 0.5, 0.8333, 0.3104], ["H", 0.6667, 0.6667, 0.3104], ["H", 0.6667, 0.1667, 0.3104], ["H", 0.8333, 0.5, 0.3104], ["H", 0.0, 0.8333, 0.3104], ["H", 1.0, 0.3333, 0.3104], ["Ga", 0.9934, 0.5024, 0.9985], ["Ga", 0.1544, 0.8306, 0.9961], ["Ga", 0.9895, 0.9951, 0.0071], ["Ga", 0.1692, 0.3337, 0.0072], ["Ga", 0.3289, 0.6661, 0.9969], ["Ga", 0.3277, 0.1665, 0.9978], ["Ga", 0.5157, 0.4983, 0.0013], ["Ga", 0.6599, 0.8323, 0.9993], ["Ga", 0.4972, 0.0053, 0.9959], ["Ga", 0.6687, 0.3518, 0.0014], ["Ga", 0.8106, 0.6526, 0.0031], ["Ga", 0.8384, 0.173, 0.9971], ["N", 0.1629, 0.6673, 0.0108], ["N", 0.3243, 0.9986, 0.0101], ["N", 0.1599, 0.1613, 0.0134], ["N", 0.3411, 0.5004, 0.0107], ["N", 0.4941, 0.8361, 0.0108], ["N", 0.4915, 0.3242, 0.0137], ["N", 0.6592, 0.6712, 0.0153], ["N", 0.8265, 0.0029, 0.0125], ["N", 0.6699, 0.1768, 0.0094], ["N", 0.8362, 0.5037, 0.0152], ["N", 0.9863, 0.8256, 0.0119], ["N", 0.0032, 0.338, 0.0122], ["Ga", 0.1663, 0.6669, 0.0489], ["Ga", 0.3326, 0.9993, 0.0486], ["Ga", 0.168, 0.1658, 0.052], ["Ga", 0.3372, 0.5037, 0.0504], ["Ga", 0.4987, 0.8341, 0.049], ["Ga", 0.4989, 0.3316, 0.051], ["Ga", 0.6661, 0.668, 0.0519], ["Ga", 0.8298, 0.0002, 0.0508], ["Ga", 0.6663, 0.1673, 0.0488], ["Ga", 0.8341, 0.4998, 0.0518], ["Ga", 0.9996, 0.8302, 0.0508], ["Ga", 0.9977, 0.3339, 0.0506], ["N", 0.0, 0.5, 0.0628], ["N", 0.1667, 0.8333, 0.0628], ["N", 0.0, 0.0, 0.0628], ["N", 0.1667, 0.3333, 0.0628], ["N", 0.3333, 0.6667, 0.0628], ["N", 0.3333, 0.1667, 0.0628], ["N", 0.5, 0.5, 0.0628], ["N", 0.6667, 0.8333, 0.0628], ["N", 0.5, 0.0, 0.0628], ["N", 0.6667, 0.3333, 0.0628], ["N", 0.8333, 0.6667, 0.0628], ["N", 0.8333, 0.1667, 0.0628], ["Ga", 0.0, 0.5, 0.1007], ["Ga", 0.1667, 0.8333, 0.1007], ["Ga", 0.0, 0.0, 0.1007], ["Ga", 0.1667, 0.3333, 0.1007], ["Ga", 0.3333, 0.6667, 0.1007], ["Ga", 0.3333, 0.1667, 0.1007], ["Ga", 0.5, 0.5, 0.1007], ["Ga", 0.6667, 0.8333, 0.1007], ["Ga", 0.5, 0.0, 0.1007], ["Ga", 0.6667, 0.3333, 0.1007], ["Ga", 0.8333, 0.6667, 0.1007], ["Ga", 0.8333, 0.1667, 0.1007], ["N", 0.1667, 0.6667, 0.1131], ["N", 0.3333, 1.0, 0.1131], ["N", 0.1667, 0.1667, 0.1131], ["N", 0.3333, 0.5, 0.1131], ["N", 0.5, 0.8333, 0.1131], ["N", 0.5, 0.3333, 0.1131], ["N", 0.6667, 0.6667, 0.1131], ["N", 0.8333, 1.0, 0.1131], ["N", 0.6667, 0.1667, 0.1131], ["N", 0.8333, 0.5, 0.1131], ["N", 0.0, 0.8333, 0.1131], ["N", 1.0, 0.3333, 0.1131], ["Ga", 0.1667, 0.6667, 0.1511], ["Ga", 0.3333, 1.0, 0.1511], ["Ga", 0.1667, 0.1667, 0.1511], ["Ga", 0.3333, 0.5, 0.1511], ["Ga", 0.5, 0.8333, 0.1511], ["Ga", 0.5, 0.3333, 0.1511], ["Ga", 0.6667, 0.6667, 0.1511], ["Ga", 0.8333, 1.0, 0.1511], ["Ga", 0.6667, 0.1667, 0.1511], ["Ga", 0.8333, 0.5, 0.1511], ["Ga", 0.0, 0.8333, 0.1511], ["Ga", 1.0, 0.3333, 0.1511], ["N", 0.0, 0.5, 0.1635], ["N", 0.1667, 0.8333, 0.1635], ["N", 0.0, 0.0, 0.1635], ["N", 0.1667, 0.3333, 0.1635], ["N", 0.3333, 0.6667, 0.1635], ["N", 0.3333, 0.1667, 0.1635], ["N", 0.5, 0.5, 0.1635], ["N", 0.6667, 0.8333, 0.1635], ["N", 0.5, 0.0, 0.1635], ["N", 0.6667, 0.3333, 0.1635], ["N", 0.8333, 0.6667, 0.1635], ["N", 0.8333, 0.1667, 0.1635], ["Ga", 0.0, 0.5, 0.2015], ["Ga", 0.1667, 0.8333, 0.2015], ["Ga", 0.0, 0.0, 0.2015], ["Ga", 0.1667, 0.3333, 0.2015], ["Ga", 0.3333, 0.6667, 0.2015], ["Ga", 0.3333, 0.1667, 0.2015], ["Ga", 0.5, 0.5, 0.2015], ["Ga", 0.6667, 0.8333, 0.2015], ["Ga", 0.5, 0.0, 0.2015], ["Ga", 0.6667, 0.3333, 0.2015], ["Ga", 0.8333, 0.6667, 0.2015], ["Ga", 0.8333, 0.1667, 0.2015], ["N", 0.1667, 0.6667, 0.2139], ["N", 0.3333, 1.0, 0.2139], ["N", 0.1667, 0.1667, 0.2139], ["N", 0.3333, 0.5, 0.2139], ["N", 0.5, 0.8333, 0.2139], ["N", 0.5, 0.3333, 0.2139], ["N", 0.6667, 0.6667, 0.2139], ["N", 0.8333, 1.0, 0.2139], ["N", 0.6667, 0.1667, 0.2139], ["N", 0.8333, 0.5, 0.2139], ["N", 0.0, 0.8333, 0.2139], ["N", 1.0, 0.3333, 0.2139], ["H", 0.3333, 1.0, 0.2336], ["H", 0.1667, 0.1667, 0.2336], ["H", 0.3333, 0.5, 0.2336], ["H", 0.5, 0.8333, 0.2336], ["H", 0.6667, 0.6667, 0.2336], ["H", 0.6667, 0.1667, 0.2336], ["H", 0.8333, 0.5, 0.2336], ["H", 0.0, 0.8333, 0.2336], ["H", 1.0, 0.3333, 0.2336], ["O", 0.3021, 0.6337, 0.5798], ["Sr", 0.2484, 0.4046, 0.6937], ["O", 0.7096, 0.3098, 0.6545], ["Sr", 0.3258, 0.4741, 0.6113], ["O", 0.7122, 0.0654, 0.908], ["O", 0.6499, 0.0163, 0.7953], ["Sr", 0.422, 0.8462, 0.6035], ["Sr", 0.2684, 0.5269, 0.8811], ["O", 0.0998, 0.7913, 0.6897], ["Sr", 0.8452, 0.7249, 0.7103], ["Sr", 0.0991, 0.6019, 0.7164], ["O", 0.6784, 0.8018, 0.9658], ["Sr", 0.5685, 0.2962, 0.8792], ["Sr", 0.4473, 0.1369, 0.6584], ["O", 0.7791, 0.4234, 0.9069], ["O", 0.5744, 0.8708, 0.7188], ["O", 0.2409, 0.2699, 0.7347], ["Sr", 0.0799, 0.9155, 0.9029], ["Sr", 0.5369, 0.993, 0.7544], ["Sr", 0.6006, 0.3611, 0.6008], ["O", 0.3845, 0.8944, 0.6497], ["O", 0.1096, 0.6005, 0.7646], ["Sr", 0.0404, 0.0472, 0.8262], ["Hf", 0.6784, 0.9276, 0.8279], ["O", 0.3161, 0.4287, 0.9211], ["Sr", 0.0859, 0.4004, 0.9439], ["O", 0.0747, 0.6884, 0.9073], ["O", 0.7294, 0.9234, 0.8662], ["O", 0.6597, 0.9054, 0.5804], ["Sr", 0.2763, 0.9364, 0.8448], ["O", 0.4372, 0.3351, 0.6348], ["Sr", 0.5923, 0.5694, 0.7917], ["O", 0.8563, 0.1201, 0.8293], ["Hf", 0.8425, 0.1944, 0.792], ["O", 0.6773, 0.6712, 0.747], ["O", 0.0992, 0.9514, 0.7903], ["O", 0.4607, 0.1634, 0.7039], ["O", 0.5222, 0.5751, 0.6978], ["O", 0.4542, 0.6825, 0.7706], ["O", 0.0304, 0.2063, 0.6372], ["O", 0.1207, 0.3188, 0.5808], ["O", 0.4784, 0.6961, 0.6285], ["O", 0.8443, 0.5356, 0.8543], ["O", 0.311, 0.2262, 0.9658], ["Sr", 0.5126, 0.3782, 0.7269], ["Sr", 0.5066, 0.6454, 0.9368], ["Hf", 0.1226, 0.7892, 0.7755], ["O", 0.7433, 0.8053, 0.8151], ["Sr", 0.8303, 0.9723, 0.9359], ["O", 0.322, 0.1649, 0.8272], ["Sr", 0.7041, 0.2197, 0.9399], ["O", 0.4368, 0.7632, 0.9044], ["Hf", 0.3403, 0.3432, 0.8379], ["O", 0.8316, 0.7772, 0.9118], ["O", 0.112, 0.8198, 0.9619], ["O", 0.5584, 0.3603, 0.771], ["O", 0.8759, 0.1761, 0.9628], ["O", 0.0978, 0.5611, 0.8535], ["O", 0.9076, 0.3916, 0.8038], ["O", 0.5053, 0.4993, 0.582], ["Sr", 0.8727, 0.8597, 0.7727], ["Sr", 0.4704, 0.7555, 0.6721], ["O", 0.5003, 0.0212, 0.9611], ["O", 0.1639, 0.7429, 0.8132], ["Sr", 0.9393, 0.1702, 0.8782], ["O", 0.5064, 0.4679, 0.8579], ["O", 0.3082, 0.635, 0.962], ["O", 0.4811, 0.8253, 0.8429], ["O", 0.1717, 0.2942, 0.8569], ["Hf", 0.9619, 0.5234, 0.886], ["Sr", 0.9741, 0.9782, 0.6615], ["Sr", 0.3286, 0.6651, 0.8112], ["O", 0.7956, 0.2905, 0.5696], ["Sr", 0.0585, 0.5511, 0.5883], ["O", 0.9733, 0.9835, 0.7067], ["O", 0.9909, 0.3415, 0.7002], ["O", 0.2096, 0.6144, 0.6717], ["Sr", 0.78, 0.7214, 0.8653], ["O", 0.9315, 0.4643, 0.9652], ["O", 0.9935, 0.9895, 0.5834], ["Hf", 0.9709, 0.5704, 0.8236], ["O", 0.3991, 0.1673, 0.5802], ["O", 0.4927, 0.0484, 0.8716], ["Sr", 0.8996, 0.1348, 0.5986], ["O", 0.9859, 0.1561, 0.7788], ["O", 0.0271, 0.3958, 0.8992], ["Sr", 0.3048, 0.8257, 0.9381], ["O", 0.3595, 0.1673, 0.9063], ["Sr", 0.2137, 0.4443, 0.7645], ["Sr", 0.9703, 0.1623, 0.7304], ["Sr", 0.726, 0.2555, 0.7027], ["O", 0.3039, 0.5736, 0.7248], ["O", 0.3025, 0.9441, 0.7598], ["Sr", 0.2189, 0.1432, 0.6096], ["O", 0.667, 0.5056, 0.9774], ["Sr", 0.6687, 0.7214, 0.6051], ["O", 0.1718, 0.8048, 0.5803], ["O", 0.8948, 0.6466, 0.7961], ["Sr", 0.1997, 0.9981, 0.7192], ["O", 0.7664, 0.4766, 0.7121], ["O", 0.7815, 0.2134, 0.7546], ["Sr", 0.9873, 0.7902, 0.6086], ["O", 0.07, 0.1263, 0.9194], ["O", 0.3361, 0.4395, 0.8057], ["O", 0.163, 0.9519, 0.6406], ["O", 0.0422, 0.8985, 0.8588], ["O", 0.0521, 0.6277, 0.6302], ["O", 0.0018, 0.7708, 0.745], ["Hf", 0.2699, 0.2367, 0.9285], ["Sr", 0.8189, 0.4664, 0.7623], ["Sr", 0.6507, 0.5046, 0.6639], ["O", 0.8037, 0.7427, 0.6443], ["Hf", 0.5118, 0.6854, 0.7329], ["O", 0.8176, 0.6052, 0.5804], ["Sr", 0.9712, 0.3925, 0.6555], ["Hf", 0.5658, 0.9301, 0.8836], ["Sr", 0.879, 0.6266, 0.941], ["Sr", 0.3186, 0.1679, 0.779], ["Hf", 0.1791, 0.7722, 0.6568]]}, "structure_after_r2scan": {"lattice_angstrom": [[9.567, 5.524, 0.0], [-9.567, 5.524, 0.0], [0.0, 0.0, 51.569]], "sites_fractional": [["Ga", 0.9995, 0.4978, 0.5323], ["Ga", 0.1674, 0.8315, 0.5461], ["Ga", 0.0059, 0.0007, 0.5479], ["Ga", 0.1673, 0.3319, 0.5466], ["Ga", 0.3319, 0.6568, 0.5454], ["Ga", 0.3496, 0.1705, 0.5469], ["Ga", 0.5065, 0.5024, 0.5469], ["Ga", 0.6717, 0.8506, 0.5469], ["Ga", 0.4941, 0.9944, 0.5369], ["Ga", 0.6839, 0.328, 0.5429], ["Ga", 0.8334, 0.6622, 0.5468], ["Ga", 0.8291, 0.1816, 0.5431], ["N", 0.1697, 0.6657, 0.5309], ["N", 0.3294, 0.9976, 0.5312], ["N", 0.1759, 0.1672, 0.5342], ["N", 0.3362, 0.4941, 0.5323], ["N", 0.4966, 0.8277, 0.5318], ["N", 0.5158, 0.3385, 0.533], ["N", 0.6715, 0.6772, 0.5342], ["N", 0.842, 0.014, 0.5336], ["N", 0.6591, 0.1572, 0.5283], ["N", 0.8336, 0.501, 0.5295], ["N", 0.9996, 0.8317, 0.5332], ["N", 0.0034, 0.332, 0.5297], ["Ga", 0.1713, 0.671, 0.493], ["Ga", 0.3306, 0.0005, 0.4934], ["Ga", 0.1678, 0.1663, 0.4957], ["Ga", 0.3337, 0.4982, 0.4948], ["Ga", 0.5002, 0.8305, 0.4935], ["Ga", 0.5013, 0.3344, 0.495], ["Ga", 0.667, 0.6681, 0.4956], ["Ga", 0.8353, 0.0013, 0.4952], ["Ga", 0.6668, 0.1667, 0.4915], ["Ga", 0.8299, 0.5011, 0.4921], ["Ga", 0.9992, 0.8333, 0.4953], ["Ga", 0.0013, 0.3296, 0.4922], ["N", 0.0, 0.5, 0.4813], ["N", 0.1667, 0.8333, 0.4813], ["N", 0.0, 0.0, 0.4813], ["N", 0.1667, 0.3333, 0.4813], ["N", 0.3333, 0.6667, 0.4813], ["N", 0.3333, 0.1667, 0.4813], ["N", 0.5, 0.5, 0.4813], ["N", 0.6667, 0.8333, 0.4813], ["N", 0.5, 0.0, 0.4813], ["N", 0.6667, 0.3333, 0.4813], ["N", 0.8333, 0.6667, 0.4813], ["N", 0.8333, 0.1667, 0.4813], ["Ga", 0.0, 0.5, 0.4434], ["Ga", 0.1667, 0.8333, 0.4434], ["Ga", 0.0, 0.0, 0.4434], ["Ga", 0.1667, 0.3333, 0.4434], ["Ga", 0.3333, 0.6667, 0.4434], ["Ga", 0.3333, 0.1667, 0.4434], ["Ga", 0.5, 0.5, 0.4434], ["Ga", 0.6667, 0.8333, 0.4434], ["Ga", 0.5, 0.0, 0.4434], ["Ga", 0.6667, 0.3333, 0.4434], ["Ga", 0.8333, 0.6667, 0.4434], ["Ga", 0.8333, 0.1667, 0.4434], ["N", 0.1667, 0.6667, 0.4309], ["N", 0.3333, 1.0, 0.4309], ["N", 0.1667, 0.1667, 0.4309], ["N", 0.3333, 0.5, 0.4309], ["N", 0.5, 0.8333, 0.4309], ["N", 0.5, 0.3333, 0.4309], ["N", 0.6667, 0.6667, 0.4309], ["N", 0.8333, 1.0, 0.4309], ["N", 0.6667, 0.1667, 0.4309], ["N", 0.8333, 0.5, 0.4309], ["N", 0.0, 0.8333, 0.4309], ["N", 1.0, 0.3333, 0.4309], ["Ga", 0.1667, 0.6667, 0.393], ["Ga", 0.3333, 1.0, 0.393], ["Ga", 0.1667, 0.1667, 0.393], ["Ga", 0.3333, 0.5, 0.393], ["Ga", 0.5, 0.8333, 0.393], ["Ga", 0.5, 0.3333, 0.393], ["Ga", 0.6667, 0.6667, 0.393], ["Ga", 0.8333, 1.0, 0.393], ["Ga", 0.6667, 0.1667, 0.393], ["Ga", 0.8333, 0.5, 0.393], ["Ga", 0.0, 0.8333, 0.393], ["Ga", 1.0, 0.3333, 0.393], ["N", 0.0, 0.5, 0.3806], ["N", 0.1667, 0.8333, 0.3806], ["N", 0.0, 0.0, 0.3806], ["N", 0.1667, 0.3333, 0.3806], ["N", 0.3333, 0.6667, 0.3806], ["N", 0.3333, 0.1667, 0.3806], ["N", 0.5, 0.5, 0.3806], ["N", 0.6667, 0.8333, 0.3806], ["N", 0.5, 0.0, 0.3806], ["N", 0.6667, 0.3333, 0.3806], ["N", 0.8333, 0.6667, 0.3806], ["N", 0.8333, 0.1667, 0.3806], ["Ga", 0.0, 0.5, 0.3426], ["Ga", 0.1667, 0.8333, 0.3426], ["Ga", 0.0, 0.0, 0.3426], ["Ga", 0.1667, 0.3333, 0.3426], ["Ga", 0.3333, 0.6667, 0.3426], ["Ga", 0.3333, 0.1667, 0.3426], ["Ga", 0.5, 0.5, 0.3426], ["Ga", 0.6667, 0.8333, 0.3426], ["Ga", 0.5, 0.0, 0.3426], ["Ga", 0.6667, 0.3333, 0.3426], ["Ga", 0.8333, 0.6667, 0.3426], ["Ga", 0.8333, 0.1667, 0.3426], ["N", 0.1667, 0.6667, 0.3302], ["N", 0.3333, 1.0, 0.3302], ["N", 0.1667, 0.1667, 0.3302], ["N", 0.3333, 0.5, 0.3302], ["N", 0.5, 0.8333, 0.3302], ["N", 0.5, 0.3333, 0.3302], ["N", 0.6667, 0.6667, 0.3302], ["N", 0.8333, 1.0, 0.3302], ["N", 0.6667, 0.1667, 0.3302], ["N", 0.8333, 0.5, 0.3302], ["N", 0.0, 0.8333, 0.3302], ["N", 1.0, 0.3333, 0.3302], ["H", 0.3333, 1.0, 0.3104], ["H", 0.1667, 0.1667, 0.3104], ["H", 0.3333, 0.5, 0.3104], ["H", 0.5, 0.8333, 0.3104], ["H", 0.6667, 0.6667, 0.3104], ["H", 0.6667, 0.1667, 0.3104], ["H", 0.8333, 0.5, 0.3104], ["H", 0.0, 0.8333, 0.3104], ["H", 1.0, 0.3333, 0.3104], ["Ga", 0.9975, 0.5027, 0.9988], ["Ga", 0.1565, 0.8318, 0.9957], ["Ga", 0.9887, 0.9925, 0.007], ["Ga", 0.1802, 0.3283, 0.0021], ["Ga", 0.3309, 0.6661, 0.997], ["Ga", 0.3247, 0.1706, 0.0001], ["Ga", 0.5152, 0.499, 0.001], ["Ga", 0.6612, 0.8321, 0.9989], ["Ga", 0.497, 0.0045, 0.9962], ["Ga", 0.6702, 0.3516, 0.0012], ["Ga", 0.812, 0.6509, 0.0027], ["Ga", 0.84, 0.1747, 0.9964], ["N", 0.166, 0.67, 0.0109], ["N", 0.3255, 0.0013, 0.0101], ["N", 0.1565, 0.1558, 0.0151], ["N", 0.3426, 0.5014, 0.011], ["N", 0.4959, 0.8365, 0.0109], ["N", 0.4939, 0.3261, 0.0138], ["N", 0.6617, 0.6713, 0.0151], ["N", 0.827, 0.0032, 0.0122], ["N", 0.6705, 0.1765, 0.0095], ["N", 0.8376, 0.5022, 0.0153], ["N", 0.9872, 0.8237, 0.0117], ["N", 0.0117, 0.3372, 0.0108], ["Ga", 0.1668, 0.6673, 0.0488], ["Ga", 0.3325, 0.9997, 0.0486], ["Ga", 0.1669, 0.1665, 0.0522], ["Ga", 0.3357, 0.5022, 0.0497], ["Ga", 0.4988, 0.8338, 0.0489], ["Ga", 0.4994, 0.3323, 0.0511], ["Ga", 0.666, 0.6678, 0.0516], ["Ga", 0.8299, 0.0005, 0.0504], ["Ga", 0.6668, 0.1676, 0.0486], ["Ga", 0.8343, 0.4998, 0.0517], ["Ga", 0.9995, 0.83, 0.0505], ["Ga", 0.001, 0.334, 0.0492], ["N", 0.0, 0.5, 0.0628], ["N", 0.1667, 0.8333, 0.0628], ["N", 0.0, 0.0, 0.0628], ["N", 0.1667, 0.3333, 0.0628], ["N", 0.3333, 0.6667, 0.0628], ["N", 0.3333, 0.1667, 0.0628], ["N", 0.5, 0.5, 0.0628], ["N", 0.6667, 0.8333, 0.0628], ["N", 0.5, 0.0, 0.0628], ["N", 0.6667, 0.3333, 0.0628], ["N", 0.8333, 0.6667, 0.0628], ["N", 0.8333, 0.1667, 0.0628], ["Ga", 0.0, 0.5, 0.1007], ["Ga", 0.1667, 0.8333, 0.1007], ["Ga", 0.0, 0.0, 0.1007], ["Ga", 0.1667, 0.3333, 0.1007], ["Ga", 0.3333, 0.6667, 0.1007], ["Ga", 0.3333, 0.1667, 0.1007], ["Ga", 0.5, 0.5, 0.1007], ["Ga", 0.6667, 0.8333, 0.1007], ["Ga", 0.5, 0.0, 0.1007], ["Ga", 0.6667, 0.3333, 0.1007], ["Ga", 0.8333, 0.6667, 0.1007], ["Ga", 0.8333, 0.1667, 0.1007], ["N", 0.1667, 0.6667, 0.1131], ["N", 0.3333, 1.0, 0.1131], ["N", 0.1667, 0.1667, 0.1131], ["N", 0.3333, 0.5, 0.1131], ["N", 0.5, 0.8333, 0.1131], ["N", 0.5, 0.3333, 0.1131], ["N", 0.6667, 0.6667, 0.1131], ["N", 0.8333, 1.0, 0.1131], ["N", 0.6667, 0.1667, 0.1131], ["N", 0.8333, 0.5, 0.1131], ["N", 0.0, 0.8333, 0.1131], ["N", 1.0, 0.3333, 0.1131], ["Ga", 0.1667, 0.6667, 0.1511], ["Ga", 0.3333, 1.0, 0.1511], ["Ga", 0.1667, 0.1667, 0.1511], ["Ga", 0.3333, 0.5, 0.1511], ["Ga", 0.5, 0.8333, 0.1511], ["Ga", 0.5, 0.3333, 0.1511], ["Ga", 0.6667, 0.6667, 0.1511], ["Ga", 0.8333, 1.0, 0.1511], ["Ga", 0.6667, 0.1667, 0.1511], ["Ga", 0.8333, 0.5, 0.1511], ["Ga", 0.0, 0.8333, 0.1511], ["Ga", 1.0, 0.3333, 0.1511], ["N", 0.0, 0.5, 0.1635], ["N", 0.1667, 0.8333, 0.1635], ["N", 0.0, 0.0, 0.1635], ["N", 0.1667, 0.3333, 0.1635], ["N", 0.3333, 0.6667, 0.1635], ["N", 0.3333, 0.1667, 0.1635], ["N", 0.5, 0.5, 0.1635], ["N", 0.6667, 0.8333, 0.1635], ["N", 0.5, 0.0, 0.1635], ["N", 0.6667, 0.3333, 0.1635], ["N", 0.8333, 0.6667, 0.1635], ["N", 0.8333, 0.1667, 0.1635], ["Ga", 0.0, 0.5, 0.2015], ["Ga", 0.1667, 0.8333, 0.2015], ["Ga", 0.0, 0.0, 0.2015], ["Ga", 0.1667, 0.3333, 0.2015], ["Ga", 0.3333, 0.6667, 0.2015], ["Ga", 0.3333, 0.1667, 0.2015], ["Ga", 0.5, 0.5, 0.2015], ["Ga", 0.6667, 0.8333, 0.2015], ["Ga", 0.5, 0.0, 0.2015], ["Ga", 0.6667, 0.3333, 0.2015], ["Ga", 0.8333, 0.6667, 0.2015], ["Ga", 0.8333, 0.1667, 0.2015], ["N", 0.1667, 0.6667, 0.2139], ["N", 0.3333, 1.0, 0.2139], ["N", 0.1667, 0.1667, 0.2139], ["N", 0.3333, 0.5, 0.2139], ["N", 0.5, 0.8333, 0.2139], ["N", 0.5, 0.3333, 0.2139], ["N", 0.6667, 0.6667, 0.2139], ["N", 0.8333, 1.0, 0.2139], ["N", 0.6667, 0.1667, 0.2139], ["N", 0.8333, 0.5, 0.2139], ["N", 0.0, 0.8333, 0.2139], ["N", 1.0, 0.3333, 0.2139], ["H", 0.3333, 1.0, 0.2336], ["H", 0.1667, 0.1667, 0.2336], ["H", 0.3333, 0.5, 0.2336], ["H", 0.5, 0.8333, 0.2336], ["H", 0.6667, 0.6667, 0.2336], ["H", 0.6667, 0.1667, 0.2336], ["H", 0.8333, 0.5, 0.2336], ["H", 0.0, 0.8333, 0.2336], ["H", 1.0, 0.3333, 0.2336], ["O", 0.3098, 0.6353, 0.5801], ["Sr", 0.2696, 0.4061, 0.6932], ["O", 0.7291, 0.3093, 0.6544], ["Sr", 0.3341, 0.4757, 0.6115], ["O", 0.7079, 0.0591, 0.9065], ["O", 0.6691, 0.0193, 0.7916], ["Sr", 0.4342, 0.8468, 0.604], ["Sr", 0.2647, 0.5189, 0.8807], ["O", 0.1249, 0.7929, 0.6905], ["Sr", 0.8658, 0.7268, 0.7107], ["Sr", 0.1248, 0.6061, 0.7176], ["O", 0.6819, 0.804, 0.9655], ["Sr", 0.5692, 0.3027, 0.8805], ["Sr", 0.4733, 0.1375, 0.6604], ["O", 0.7812, 0.4239, 0.9066], ["O", 0.5958, 0.8702, 0.7187], ["O", 0.2622, 0.2646, 0.7333], ["Sr", 0.075, 0.9073, 0.9039], ["Sr", 0.5568, 0.0133, 0.7501], ["Sr", 0.6103, 0.3607, 0.601], ["O", 0.4035, 0.8967, 0.6501], ["O", 0.1434, 0.6094, 0.7668], ["Sr", 0.0548, 0.057, 0.8256], ["Hf", 0.6876, 0.9347, 0.8261], ["O", 0.308, 0.4316, 0.9223], ["Sr", 0.0764, 0.401, 0.943], ["O", 0.0726, 0.6815, 0.9077], ["O", 0.7289, 0.9248, 0.8647], ["O", 0.6665, 0.9068, 0.5804], ["Sr", 0.2785, 0.9365, 0.8449], ["O", 0.4515, 0.3308, 0.6357], ["Sr", 0.6042, 0.567, 0.7916], ["O", 0.8657, 0.1236, 0.8279], ["Hf", 0.8581, 0.2015, 0.7902], ["O", 0.6967, 0.6655, 0.7467], ["O", 0.1142, 0.9541, 0.7905], ["O", 0.4906, 0.1537, 0.7067], ["O", 0.5424, 0.5746, 0.6973], ["O", 0.4722, 0.6703, 0.7699], ["O", 0.0516, 0.2072, 0.6371], ["O", 0.1221, 0.3275, 0.5807], ["O", 0.4917, 0.6963, 0.6279], ["O", 0.8484, 0.54, 0.854], ["O", 0.2868, 0.2697, 0.9726], ["Sr", 0.5306, 0.375, 0.7266], ["Sr", 0.5125, 0.649, 0.9352], ["Hf", 0.1394, 0.7914, 0.7763], ["O", 0.7447, 0.8028, 0.8151], ["Sr", 0.8326, 0.977, 0.9352], ["O", 0.3378, 0.1728, 0.8282], ["Sr", 0.6755, 0.2051, 0.9368], ["O", 0.4386, 0.758, 0.9025], ["Hf", 0.3481, 0.348, 0.8383], ["O", 0.8289, 0.7773, 0.9118], ["O", 0.1187, 0.8297, 0.9616], ["O", 0.5732, 0.3576, 0.7706], ["O", 0.8671, 0.1774, 0.9618], ["O", 0.0974, 0.5563, 0.8539], ["O", 0.9079, 0.392, 0.8035], ["O", 0.512, 0.4985, 0.582], ["Sr", 0.8837, 0.8503, 0.7739], ["Sr", 0.4892, 0.7546, 0.6721], ["O", 0.4918, 0.0134, 0.9616], ["O", 0.1697, 0.7432, 0.8143], ["Sr", 0.9386, 0.1646, 0.8765], ["O", 0.5031, 0.4707, 0.8608], ["O", 0.3142, 0.6384, 0.9621], ["O", 0.489, 0.855, 0.8406], ["O", 0.1746, 0.2888, 0.8563], ["Hf", 0.9617, 0.5199, 0.8854], ["Sr", 0.989, 0.98, 0.662], ["Sr", 0.3441, 0.6785, 0.8075], ["O", 0.7959, 0.2917, 0.5699], ["Sr", 0.0653, 0.5516, 0.5886], ["O", 0.9945, 0.9835, 0.7069], ["O", 0.0166, 0.3445, 0.7002], ["O", 0.2287, 0.6145, 0.6709], ["Sr", 0.7831, 0.7264, 0.8641], ["O", 0.9404, 0.4784, 0.9656], ["O", 0.0022, 0.992, 0.5836], ["Hf", 0.9769, 0.57, 0.8237], ["O", 0.4059, 0.1692, 0.58], ["O", 0.4651, 0.0378, 0.878], ["Sr", 0.9116, 0.1372, 0.5995], ["O", 0.0124, 0.1763, 0.7786], ["O", 0.0225, 0.3876, 0.8982], ["Sr", 0.3041, 0.8208, 0.937], ["O", 0.4303, 0.228, 0.9197], ["Sr", 0.234, 0.4399, 0.7641], ["Sr", 0.9932, 0.1632, 0.7304], ["Sr", 0.7564, 0.2621, 0.7031], ["O", 0.325, 0.5742, 0.7242], ["O", 0.3203, 0.9454, 0.7612], ["Sr", 0.2338, 0.1434, 0.6122], ["O", 0.6685, 0.5044, 0.9773], ["Sr", 0.6817, 0.7231, 0.6048], ["O", 0.1797, 0.8067, 0.5801], ["O", 0.9048, 0.6498, 0.7958], ["Sr", 0.2182, 0.9987, 0.7203], ["O", 0.7827, 0.4787, 0.7101], ["O", 0.806, 0.2275, 0.7527], ["Sr", 0.0007, 0.7927, 0.6095], ["O", 0.0889, 0.1221, 0.9211], ["O", 0.3503, 0.447, 0.8066], ["O", 0.1766, 0.9494, 0.6414], ["O", 0.0461, 0.9081, 0.8596], ["O", 0.0685, 0.631, 0.6304], ["O", 0.0201, 0.7657, 0.7452], ["Hf", 0.2814, 0.2525, 0.9328], ["Sr", 0.8316, 0.4724, 0.7618], ["Sr", 0.6744, 0.5082, 0.6645], ["O", 0.8176, 0.7465, 0.6442], ["Hf", 0.5327, 0.6841, 0.7325], ["O", 0.8263, 0.6108, 0.5807], ["Sr", 0.9947, 0.3975, 0.6559], ["Hf", 0.5586, 0.9268, 0.8818], ["Sr", 0.8701, 0.6187, 0.9401], ["Sr", 0.3385, 0.1664, 0.78], ["Hf", 0.1982, 0.7739, 0.6572]]}, "definitions": "The barrier for holes is the channel's valence edge less the insulator's, and that for electrons is the insulator's conduction edge less the channel's. By our own rule, the glass's valence edge passes over one filled level for every 20 anions, which in oxides usually puts it 0.2 to 0.7 eV under the highest, and with nitrogen can put it further. Its conduction edge passes over up to as many empty levels that are spread over fewer than ten atoms.", "run_times": ["r²SCAN and HSE06 on the channel's crystal (4 atoms): 11 s on 16 vCPUs (Intel Xeon).", "melt, quench and vibrations of the glass with PET-MAD, 6 runs (99 atoms): 2,639 to 2,759 s each on 4 vCPUs (AMD EPYC).", "r²SCAN relaxation of the glass in the DFT code, 6 runs (99 atoms): 403 to 711 s each on 16 vCPUs (AMD EPYC).", "levels of the glass in the DFT code, once with HSE06 and twice with dielectric-dependent PBE0, 6 runs (99 atoms): 349 to 619 s each on 16 vCPUs (AMD EPYC).", "melt and quench of the insulator on the channel with PET-MAD, 10 runs (287 atoms): 746 to 2,207 s each on 16 vCPUs (AMD EPYC, Intel Xeon).", "r²SCAN relaxation of the stack in the DFT code, 10 runs (377 atoms): 591 to 1,157 s each on 16 vCPUs (AMD EPYC, Intel Xeon)."]}